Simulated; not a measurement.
{"formula": "AgAlSnS4", "space_group": "Imma", "property": "Bader charges", "method": {"name": "r²SCAN, with Bader's analysis of the density", "program": "our DFT code", "known_error": "In our tests on over 100 crystals, our DFT code's and VASP's mean charges of an element differed by 0.01 e in the median, and by about 0.3 e at most, in perchlorates, where our DFT code's match a calculation with all the electrons."}, "notes": ["Sites are numbered by element in the order of the structure's list, and are given only where an element's atoms differ by 0.05 e or more.", "A Bader charge is not an oxidation state: in a salt it's usually smaller, and in an alloy it also counts how the atoms share the space.", "Our own script averages the atoms' charges, and gives any maximum of the density on a bond between two like atoms of a non-metal or metalloid to those atoms.", "The values leave out spin–orbit coupling.", "The remaining notes are on the crystal's structure and ground state.", "r²SCAN puts Cu's and Ag's filled d levels too high, so such a compound's gap is typically 0.6 to 1.1 eV too narrow, and can close."], "structure": {"cell": {"a": 7.29, "b": 7.561, "c": 10.482}, "sites": [["Ag", "4e", 0, 0.25, 0.6427], ["Al", "4c", 0.25, 0.25, 0.25], ["Sn", "4a", 0, 0, 0], ["S", "8h", 0, 0.0339, 0.243], ["S", "8i", 0.24, 0.25, 0.015]], "relaxed_in": "r²SCAN", "starting_structure": "a calculated one from the Alexandria database"}, "values": {"mean_charges_e": {"Ag": 0.45, "Al": 2.35, "Sn": 1.7, "S": -1.12}, "charges_of_unlike_sites_e": {"S1": -1.21, "S2": -1.04}, "mean_basin_volumes_Å3": {"Ag": 21.7, "Al": 4.9, "Sn": 14.9, "S": 25.7}}, "ground_state": {"method": "r²SCAN", "program": "our DFT code", "energy_above_hull_meV_per_atom": 17, "magnetic_order": "none"}, "run_times": {"this_property": ["Our DFT code, r²SCAN single point with Bader charges (14 atoms, 5×5×5 k-mesh): 28 s on 4 vCPUs (AMD EPYC)."]}}